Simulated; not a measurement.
{"formula": "Mg6ZnSn", "space_group": "P4/mmm", "property": "Mössbauer parameters", "of": {"nucleus": "119Sn"}, "method": {"name": "r²SCAN", "program": "dft", "known_error": "In our tests its isomer shifts missed 27 measured ones by 0.12 mm/s on average, and its splittings were typically a quarter off, and too large for tin(II)."}, "notes": ["The parameters are for atoms at rest. Velocities are for the γ ray of 23.87 keV. The splitting has the sign of eQVzz, for the excited level's tabulated quadrupole moment Q of −132 mb (Stone, IAEA, INDC(NDS)-0833, 2021).", "The isomer shift is against CaSnO₃ or SnO₂, from the density at the nucleus by a straight line that is fitted to the measured shifts of 27 sites. How well it ranks similar crystals hasn't been tested.", "Spin–orbit coupling is left out, which can move the gradients at and beside Sn. In our tests it moved some heavy elements' by next to nothing, and Bi's in Bi₂Se₃ by over half."], "caution": "The crystal's structure or ground state is in some doubt; see the notes after the results.", "values": {"sites": {"Sn": {"isomer_shift_mm_per_s": 2.06, "quadrupole_splitting_mm_per_s": -0.45, "Vzz_1e21_V_per_m2": 5.46, "asymmetry": 0, "Vzz_axis": "along c"}}}, "structure": {"cell": {"a": 4.382, "c": 8.757}, "sites": [["Mg", "1a", 0, 0, 0], ["Mg", "1b", 0, 0, 0.5], ["Mg", "4i", 0, 0.5, 0.2392], ["Zn", "1c", 0.5, 0.5, 0], ["Sn", "1d", 0.5, 0.5, 0.5]], "relaxed_in": "r²SCAN", "starting_structure": "a calculated one from the Alexandria database"}, "ground_state": {"method": "r²SCAN", "program": "dft", "energy_above_hull_meV_per_atom": 58, "magnetic_order": "none"}, "notes_on_the_results": {"notes": ["By Löwdin's projections, Sn's valence shell holds 1.81 s and 4.24 p electrons, of which the p orbital along the axis of Vzz holds 1.39 electrons, and the two across it 1.43 each on average. These counts move charge from anions to cations, so they compare only between sites with like neighbours, and to about 0.03 electron. In our tests an imbalance of under 0.2 electron followed the gradient poorly. In a few test crystals an s electron was worth about +3.6 mm/s of shift, and a p electron −0.4.", "The remaining notes are on the crystal's structure and ground state.", "Learned potentials relaxed some other structures of this formula and put them higher, and DFT didn't calculate them, so one may still be lower."]}, "run_times": {"this_property": ["r²SCAN single point with electric field gradients (8 atoms, 2,366 k-points): 11 s on 16 vCPUs (AMD EPYC).", "r²SCAN single point with electric field gradients (8 atoms, 1,152 k-points): 15 s on 4 vCPUs (AMD EPYC).", "r²SCAN single point (8 atoms, 512 k-points): 13 s on 4 vCPUs (AMD EPYC).", "Together these used 4.8 vCPU-minutes."]}}